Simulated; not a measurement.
{"formula": "SmMgTl", "space_group": "P-62m", "property": "Seebeck coefficient against doping and temperature", "of": {"carriers": "holes"}, "method": {"name": "Boltzmann equation at a constant relaxation time, on HSE06's bands without spin–orbit coupling, as our own script fitted them to its levels and r²SCAN's", "program": "Our DFT code and BoltzTraP2 26.3.1", "known_error": "In our tests on five undoped semimetals at 300 K, it had the wrong sign in two, and missed the measured coefficients by 8 to 79 μV/K, while it gave another, Fe₂VAl, a false gap of about 1 eV. In later tests with our DFT code on ScAs and WSi₂, whose bands overlap by over 1 eV, it had the right signs, and missed their small coefficients by up to 7 μV/K. Our only test on a doped crystal whose bands overlap by over 0.1 eV in r²SCAN was Cu₃SbSe₄, which is really a semiconductor, and there it missed measured coefficients by up to 370 μV/K. Those tests were with spin–orbit coupling."}, "notes": ["BoltzTraP2 interpolated the bands from 581 k-points that symmetry leaves distinct, and misses further points near the edges by about 1 meV.", "Each mass is that of one parabolic band with as many holes and the same conductivity or Seebeck coefficient. Those are of the holes alone, and count the undoped crystal's own among them.", "The values without an axis are for grains of all orientations side by side.", "While one sign of carrier conducts, the coefficient depends on how the relaxation time changes with energy, and not on its length. The second set of values has scattering in proportion to the density of states, which in doped crystals missed measurements by more, nearly always falling short, and sometimes had the wrong sign. Among undoped semimetals it had the measured sign in CoSi, NbP, NbAs, TaAs and ScAs, but on r²SCAN's bands not in Fe₂VAl.", "Doping only moves the Fermi level in the static crystal's bands, which is crude at 10²¹ per cm³. Phonon drag and polarons are left out, and whether the crystal can be so doped or so heated isn't calculated.", "The remaining notes are on the crystal's structure and ground state.", "Sm is calculated as trivalent, with its 4f electrons held in the core, so their moment and levels are left out. Its PAW file is pslibrary's, regenerated with an added f projector that was set by agreement with VASP.", "The ground state's values with spin–orbit coupling are our DFT code's without it, plus the changes that VASP finds in r²SCAN, since our DFT code can't add it with our PAW files that hold 4f electrons in the core."], "caution": "Some of these results are doubtful; see the notes after them.", "values": {"net_doping_per_cm3": [1e+18, 1e+19, 1e+20, 1e+21], "seebeck_coefficient_microvolt_per_K": {"300 K": [-13, -13, -13, 29], "600 K": [-23, -22, -18, 48], "900 K": [-23, -22, -15, 56]}, "seebeck_coefficient_with_scattering_by_density_of_states_microvolt_per_K": {"300 K": [11, 11, 8, -23], "600 K": [15, 15, 10, -31], "900 K": [15, 15, 10, -29]}, "seebeck_coefficient_by_axis_microvolt_per_K": {"a": {"300 K": [5, 5, 6, 10], "600 K": [6, 6, 10, 26], "900 K": [-3, -2, 5, 40]}, "c": {"300 K": [-25, -25, -25, 42], "600 K": [-41, -41, -38, 64], "900 K": [-36, -35, -29, 69]}}, "conductivity_over_relaxation_time_1e18_per_ohm_m_s": {"300 K": [38, 38, 36, 50], "600 K": [39, 39, 37, 50], "900 K": [41, 40, 40, 50]}, "conductivity_over_relaxation_time_by_axis_1e18_per_ohm_m_s": {"a": {"300 K": [22, 22, 22, 32], "600 K": [22, 22, 23, 32], "900 K": [24, 24, 24, 32]}, "c": {"300 K": [72, 71, 64, 87], "600 K": [72, 71, 66, 86], "900 K": [73, 73, 70, 86]}}, "undoped_seebeck_coefficient_microvolt_per_K": {"300 K": -13, "600 K": -23, "900 K": -23}, "undoped_seebeck_coefficient_with_scattering_by_density_of_states_microvolt_per_K": {"300 K": 11, "600 K": 15, "900 K": 15}, "undoped_seebeck_coefficient_by_axis_microvolt_per_K": {"a": {"300 K": 5, "600 K": 6, "900 K": -3}, "c": {"300 K": -25, "600 K": -41, "900 K": -36}}, "undoped_conductivity_over_relaxation_time_1e18_per_ohm_m_s": {"300 K": 39, "600 K": 39, "900 K": 41}, "undoped_conductivity_over_relaxation_time_by_axis_1e18_per_ohm_m_s": {"a": {"300 K": 22, "600 K": 22, "900 K": 24}, "c": {"300 K": 72, "600 K": 72, "900 K": 74}}, "undoped_carriers_of_each_sign_per_cm3": {"300 K": 1.6e+20, "600 K": 2e+20, "900 K": 2.6e+20}, "fermi_level_below_the_valence_band_top_eV": {"300 K": [0.32, 0.33, 0.36, 0.64], "600 K": [0.33, 0.34, 0.36, 0.62], "900 K": [0.35, 0.35, 0.38, 0.6]}, "conductivity_mass_in_electron_masses": {"300 K": [0.3, 0.3, 0.32, 0.56], "600 K": [0.33, 0.33, 0.34, 0.57], "900 K": [0.38, 0.38, 0.4, 0.6]}, "seebeck_mass_in_electron_masses": {"300 K": [0.34, 0.34, 0.36, 0.95], "600 K": [0.38, 0.38, 0.4, 0.88], "900 K": [0.46, 0.46, 0.48, 0.86]}, "highest_power_factor_over_relaxation_time_1e10_W_per_m_K2_s": {"300 K": 4.1, "600 K": 11, "900 K": 16}, "doping_at_that_power_factor_per_cm3": {"300 K": 1e+21, "600 K": 1e+21, "900 K": 1e+21}, "seebeck_coefficient_at_that_power_factor_microvolt_per_K": {"300 K": 29, "600 K": 48, "900 K": 56}, "overlap_of_these_bands_eV": 0.49}, "structure": {"cell": {"a": 7.632, "c": 4.693}, "sites": [["Sm", "3f", 0.4273, 0, 0], ["Mg", "3g", 0.7573, 0, 0.5], ["Tl", "1a", 0, 0, 0], ["Tl", "2d", "1/3", "2/3", 0.5]], "relaxed_in": "r²SCAN", "starting_structure": "a measured one from the Crystallography Open Database"}, "ground_state": {"method": "r²SCAN", "program": "our DFT code", "energy_above_hull_meV_per_atom": 0, "magnetic_order_without_4f_moments": "none"}, "notes_on_the_results": {"notes": ["The bands are r²SCAN's, corrected by a fit to HSE06's own levels at 71 k-points. Near the edges the fit misses a point that is left out of it by about 13 meV, on average.", "The bands have an overlap of 0.49 eV, against an overlap of 0.40 eV in r²SCAN. A narrow gap or an overlap can change much with the method, and these results with it. The 4f electrons of Sm are held in the core. That leaves out their moments, which would scatter the carriers, and their levels, which may lie in the gap and trap them.", "Within 0.3 eV of their top, the valence bands have maxima at Γ (one valley, shared by 2 bands).", "These bands leave out spin–orbit coupling, which our DFT code can't give with the PAW files that we made to hold 4f in the core. It would change the coefficient wherever it splits or moves a band's edge, and may well split the holes', which several bands share. In VASP's r²SCAN, the bands have an overlap of 0.42 eV with it, and an overlap of 0.40 eV without.", "If the real crystal has a gap, even HSE06 may leave it too narrow or closed, since the structure was relaxed without one, which can move the bonds that set it.", "The undoped crystal's own electrons and holes change the coefficient by 10 μV/K or more up to 10²⁰ per cm³ at 300 K, up to 10²⁰ at 600 K and up to 10²¹ at 900 K, and the second set's often at heavier doping and lower temperature too. Those values, of which some even have their sign reversed, hang on the overlap, and on giving electrons and holes the same relaxation time.", "The undoped values hang on the overlap, and the coefficient above all on the assumption that electrons and holes have the same relaxation time. At 300, 600 and 900 K the two sets disagree even in its sign, so the bands alone don't settle it.", "The highest power factor is sought among the dopings of 10¹⁷ to 10²¹ per cm³ that give the coefficient the carriers' own sign, and leave the Fermi level within 0.5 eV of the overlap. At 300, 600 and 900 K it is still rising at one of those limits. At 300, 600 and 900 K its coefficient is under 100 μV/K in size, so the carriers' own conduction of heat would leave a poor thermoelectric.", "The remaining notes are on the crystal's structure and ground state.", "Learned potentials relaxed some other structures of this formula and put them higher, and DFT didn't calculate them, so one may still be lower."]}, "run_times": {"this_property": ["Our DFT code, r²SCAN single point with band energies, 5 runs (9 atoms, 324 k-points): from 31 s (bands at 4 k-points) to 43 s (bands at 33 k-points) on 4 vCPUs (Intel Xeon), summing to 3.0 min.", "Our DFT code, r²SCAN single point with band energies, 4 runs (9 atoms, 324 k-points): from 9 s (bands at 124 k-points) to 20 s (bands at 125 k-points) on 16 vCPUs, summing to 55 s.", "Gaussian-process model of a hybrid's correction to the bands, 4 runs: 3 s each on 4 vCPUs (AMD EPYC), summing to 12 s.", "Our DFT code, HSE06 single point with band energies, 3 runs (9 atoms, 45 k-points, light settings): from 3.4 min (bands at 19 k-points) to 5.1 min (bands at 24 k-points) on 16 vCPUs (Intel Xeon), summing to 13 min.", "BoltzTraP2, band interpolation and Boltzmann transport (9 atoms, 12 bands, 581 irreducible k-points): 16 s on 4 vCPUs (AMD EPYC).", "BoltzTraP2, band interpolation and search for valleys (9 atoms, 12 bands, 581 irreducible k-points): 16 s on 4 vCPUs (AMD EPYC).", "Together these used 3.9 vCPU-hours."]}}